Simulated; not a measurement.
{"material": "amorphous Zn₈₀Si₁₄Sn₆ oxide", "family": "amorphous oxide semiconductors", "design": {"base": "Zn", "second": "Sn", "second_percent": 6, "third": "Si", "third_percent": 14, "fourth": null, "fourth_percent": 0}, "nominal_atomic_percent": {"O": 54.55, "Si": 6.36, "Sn": 2.73, "Zn": 36.36}, "method": "The learned potential PET-MAD-S 1.6 cooled 6 melts of about 99 atoms (starting temperature 2500 to 2700 K) at 54 to 60 K/ps, with its pressure corrected to DFT's, to 45% of their starting temperature, and then to 300 K in a few ps. r²SCAN+rVV10 then relaxed each glass's atoms and volume at 0 K. Springs kept the hot anions from pairing. So fast a quench leaves more disorder than a real glass has, and the composition may really crystallise or unmix. VASP then calculated the cells in r²SCAN+rVV10 at one k-point, without spin. A cell counts as relaxed if no force is over 0.15 eV/Å. A learned potential proposes how the ions follow a strain or a field, and directions in which it slides are pinned. That can leave one cell's modulus a fifth too high. The moduli are Voigt's averages, an upper bound. Neighbours are counted within 1.32 times the cation's usual distance to its three nearest anions, and their means are over the cations. The mean bond length averages each kind of bond's median. The formation energy is from the elements' crystals and molecules, whose runs had their own cutoff and k-meshes, with no correction. The electrons' responses are plain r²SCAN's. ε∞ is from our DFT code, by perturbation theory on a 3×3×3 mesh, with the cells as VASP had relaxed them. The ions' part of κ is VASP's, with Born charges from a finite field at one k-point. The spectrum is VASP's, of independent electrons on a 3×3×3 mesh, with the empty bands raised by HSE06's shift. Tauc's line is fitted where α is 30,000 to 200,000 per cm, and no gap is given where it ends well below the cells' lowest transitions. The index is at 633 nm, from our DFT code's ε∞, with that spectrum's dispersion.", "check_against_measurements": {"summary": "Against measurements on dense films and bulk glasses of oxides and oxynitrides, this method's mean error, and its root-mean-square error in a change, were: density 1% low and 5% (45 cases); Young's modulus 18% low and 21% (29 cases); index 1% high and 3% (34 cases); dielectric constant κ 3% low and 37% (76 cases); Tauc gap 13% low and 23% (31 cases, and 1 with no value). Over amorphous materials of all sorts, they were 1% high and 2% for 50 bond lengths, and 1% high and 13% for 53 coordination numbers. No formation energy or thermal conductivity was compared. Those cases had ε∞ from VASP's finite field at one k-point, so the index and κ with our DFT code's ε∞ haven't been compared with measurements.", "properties": {"density": {"bar": "met", "least_change_taken_as_resolved": "12%"}, "Young's modulus": {"bar": "missed, with an error in a change of 21% (23% among films), against a bar of 11% and 64% for predicting no change", "least_change_taken_as_resolved": "26%"}, "refractive index": {"bar": "missed, with an error in a change of 4.1% among films, against a bar of 3.5% and 19% for predicting no change", "least_change_taken_as_resolved": "7%"}, "dielectric constant κ": {"bar": "missed, with an error in a change of 37% (45% among films), against a bar of 15% and 90% for predicting no change", "least_change_taken_as_resolved": "57%"}, "mean bond length": {"bar": "missed, with an error in a change of 2.7% among films, against a bar of 2% and 22% for predicting no change", "least_change_taken_as_resolved": "4%"}, "mean coordination number": {"bar": "missed, with an error in a change of 13% (15% among films), against a bar of 10% and 69% for predicting no change", "least_change_taken_as_resolved": "17%"}}}, "density_g_per_cm3": {"mean": 5.207, "standard_error": 0.042, "cells": 6}, "youngs_modulus_gpa": {"mean": 95.766, "standard_error": 1.459, "cells": 6}, "refractive_index": {"mean": 1.971, "standard_error": 0.008, "cells": 4}, "static_dielectric_constant": {"mean": 11.238, "standard_error": 0.287, "cells": 4}, "mean_coordination": {"mean": 4.252, "standard_error": 0.037, "cells": 6}, "mean_bond_length_angstrom": {"mean": 1.943, "standard_error": 0.006, "cells": 6}, "formation_energy_ev_per_atom": {"mean": -1.86, "standard_error": 0.011, "cells": 6}, "reuss_lower_bound_on_youngs_modulus_gpa": 85.226, "neighbours": {"O": {"Si": {"number": 0.469, "median_distance_angstrom": 1.635}, "Sn": {"number": 0.287, "median_distance_angstrom": 2.066}, "Zn": {"number": 2.787, "median_distance_angstrom": 1.982}}, "Si": {"O": {"number": 4.0, "median_distance_angstrom": 1.635}}, "Sn": {"O": {"number": 5.812, "median_distance_angstrom": 2.066}}, "Zn": {"O": {"number": 4.181, "median_distance_angstrom": 1.982}}}, "notes_on_the_results": {"remarks": ["HSE06's highest filled and lowest empty levels at Γ, which may be a defect's, lie 2.71, 3.27, 2.70, 2.97 eV apart in the cells. It puts the six levels on each side of the gap 1.30 eV further apart, on average, than r²SCAN does.", "No Tauc gap is given, since the fitted line ends below the cells' lowest transitions.", "The cells' own indices are 1.990, 1.951, 1.972, 1.972, and those cells' mean density is 5.194 g/cm³."]}, "run_times": ["r²SCAN response to a field in our DFT code, 4 runs (99 atoms): 25 to 30 s each on one H100."]}